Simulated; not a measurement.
{"formula": "LiMgBr3", "space_group": "C2/m", "property": "spin–orbit splittings at the band edges", "method": {"name": "r²SCAN with spin–orbit coupling", "program": "dft", "known_error": "In our tests on 11 semiconductors with no atom heavier than tellurium, r²SCAN's split-off energies were typically 5% under the measured ones (in Carrier and Wei, arXiv:cond-mat/0403409), while its gaps are usually too narrow, and its spin splittings have had only one test against measurement (Sakano et al., arXiv:1205.3005)."}, "notes": ["The bands, and so the gap, were made self-consistent with spin–orbit coupling, with no atom moved.", "The crystal has an inversion, which with time reversal keeps every level twofold, so no band's spins are split.", "The remaining notes are on the crystal's structure and ground state.", "The gap of a halide in r²SCAN+rVV10 is typically 25 to 35% too narrow, by our tests."], "structure": {"cell": {"a": 6.655, "b": 11.585, "c": 6.669, "beta": 109.71}, "sites": [["Li", "4g", 0, 0.1657, 0], ["Mg", "4h", 0, 0.3347, 0.5], ["Br", "4i", 0.2609, 0, 0.2558], ["Br", "8j", 0.2475, 0.3236, 0.2546]], "relaxed_in": "r²SCAN+rVV10", "starting_structure": "a calculated one from the Alexandria database"}, "values": {"r²SCAN_gap_without_the_coupling_eV": 5.2, "r²SCAN_gap_with_the_coupling_eV": 5.06, "valence_top_at": "Γ", "conduction_bottom_at": "Γ", "valence_spin_splitting_meV": 0, "valence_spin_splitting_coefficient_α_eV_Å": 0, "conduction_spin_splitting_meV": 0, "conduction_spin_splitting_coefficient_α_eV_Å": 0}, "ground_state": {"method": "r²SCAN+rVV10", "program": "dft", "energy_above_hull_meV_per_atom": 30, "magnetic_order": "none"}, "notes_on_the_results": {"notes": ["Without the coupling, neither edge is a threefold level that lies clear of the other bands, so no split-off energy is given."]}, "run_times": {"this_property": ["r²SCAN single point, 2 runs (10 atoms): 4 s (36 k-points) and 11 s (180 k-points) on 4 vCPUs (Intel Xeon).", "r²SCAN single point with band energies (10 atoms, 36 k-points, bands at 97 k-points): 8 s on 16 vCPUs (Intel Xeon).", "r²SCAN single point with band energies (10 atoms, 36 k-points, bands at 33 k-points): 18 s on 4 vCPUs (Intel Xeon).", "r²SCAN+SOC single point with band energies (10 atoms, 36 k-points, with a search for the band edges over many further k-points): 5 s on 16 vCPUs (AMD EPYC).", "Together these used 5.7 vCPU-minutes."]}}